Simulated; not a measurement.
{"formula": "Cs2PdI6", "space_group": "I4/mmm", "property": "band gap", "method": {"name": "HSE06, without phonons or spin–orbit coupling, but for the values that name the coupling", "program": "dft", "known_error": "In our tests on nine compounds of Pd, Pt or Ir without moments, none an oxide, fluoride or chloride, HSE06 missed the measured gap by 0.3 eV on average, either way."}, "notes": ["The change that spin–orbit coupling makes to the gap is from HSE06 made self-consistent with it.", "Coordinates of k are in the reciprocal axes of the conventional cell.", "The remaining notes are on the crystal's structure and ground state.", "A real form can lie above another if it is made at high pressure or temperature. DFT can also misrank two forms, as r²SCAN puts rutile above anatase, and hcp Co above bcc."], "values": {"band_gap_eV": 0.97, "gap_type": "indirect", "valence_top_at": "Γ", "conduction_bottom_at": "zone-boundary point k = (0, 0, 1)", "least_direct_gap_eV": 1.29, "least_direct_gap_at": "zone-boundary point k = (0.5, 0.5, 0)", "band_gap_with_spin_orbit_eV": 0.78, "least_direct_gap_with_spin_orbit_eV": 1.18}, "structure": {"cell": {"a": 8.949, "c": 9.039}, "sites": [["Cs", "4d", 0, 0.5, 0.25], ["Pd", "2a", 0, 0, 0], ["I", "4e", 0, 0, 0.3397], ["I", "8h", 0.2094, 0.2094, 0]], "relaxed_in": "r²SCAN+rVV10", "starting_structure": "a measured one from the Crystallography Open Database"}, "ground_state": {"method": "r²SCAN+rVV10", "program": "dft", "energy_above_hull_meV_per_atom": 16, "band_gap_eV": 0.45, "band_gap_with_spin_orbit_eV": 0.28, "magnetic_order": "none"}, "notes_on_the_results": {"notes": ["The remaining notes are on the crystal's structure and ground state.", "The crystal lies 16 meV per atom above another structure of this formula, a measured one (COD 4300059) in space group Fm-3m."]}, "run_times": {"this_property": ["HSE06 single point with band energies (9 atoms, 45 k-points, bands at 5 k-points): 25 s on 16 vCPUs (AMD EPYC).", "HSE06 single point, 2 runs (9 atoms): 12 s (16 k-points) and 22 s (45 k-points) on 16 vCPUs (AMD EPYC).", "HSE06+SOC single point (9 atoms, 16 k-points): 58 s on 16 vCPUs (AMD EPYC).", "Together these used 31 vCPU-minutes."]}}